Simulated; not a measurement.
{"formula": "SrMnRhO6", "space_group": "P312", "property": "electronic permittivity and Born charges", "method": {"name": "HSE06 perturbation theory, with the ions held, on the structure from r²SCAN, in its magnetic order", "program": "dft", "known_error": "In our tests of HSE06 on 15 magnetic insulators, beside four in which it gave no value or didn't finish, the electronic permittivity was typically 6% from the measured one, and no crystal's mean error was much over 10%, except in two compounds of Eu, whose values were 20 and 51% too high, but no tested crystal had a moment on a 4d or 5d metal."}, "notes": ["The indices and the reflectance, at normal incidence, hold well below the gap and above the vibrations, and the polarisability is by Clausius and Mossotti's relation. A single permittivity is a mean over directions, and the single index and the reflectance follow from the mean electronic permittivity. The principal indices are listed lowest first, and the birefringence is their spread.", "Tensors have x along a and y in the plane of a and b, and a Born tensor is that of the atom at its site's listed position, with a row for each direction of the field.", "The structure's stability wasn't tested in HSE06.", "The remaining notes are on the crystal's structure and ground state.", "r²SCAN can choose the wrong magnetic order, or give one to a crystal that really has none."], "caution": "Some of these results are doubtful; see the notes after them.", "structure": {"cell": {"a": 5.054, "c": 5.34}, "sites": [["Sr", "1a", 0, 0, 0], ["Mn", "1d", "1/3", "2/3", 0.5], ["Rh", "1f", "2/3", "1/3", 0.5], ["O", "6l", 0.0074, 0.3835, 0.6963]], "relaxed_in": "r²SCAN", "starting_structure": "a calculated one from the Alexandria database"}, "values": {"electronic_permittivity": 8.19, "refractive_index": 2.86, "principal_refractive_indices": [2.096, 3.176, 3.176], "birefringence": 1.08, "reflectance_below_the_gap": 0.232, "electronic_polarisability_Å3_per_formula_unit": 19.9, "electronic_permittivity_tensor": [[10.1, 0, 0], [0, 10.1, 0], [0, 0, 4.39]], "born_charges_e": [{"site": "Sr", "mean": 2.92, "tensor": [[2.18, 0, 0], [0, 2.18, 0], [0, 0, 4.4]]}, {"site": "Mn", "mean": 6.15, "tensor": [[9.06, 0, 0], [0, 9.06, 0], [0, 0, 0.34]]}, {"site": "Rh", "mean": 6.37, "tensor": [[7.85, 0, 0], [0, 7.85, 0], [0, 0, 3.4]]}, {"site": "O", "mean": -2.57, "tensor": [[-3.63, -1.1, -0.65], [-2.64, -2.73, -0.27], [-0.63, 0.18, -1.36]]}]}, "ground_state": {"method": "r²SCAN", "program": "dft", "energy_above_hull_meV_per_atom": 80, "magnetic_order": "ferrimagnetic"}, "notes_on_the_results": {"notes": ["Where the gap without exact exchange is narrow or closed, as it is here, HSE06's electronic permittivity can be far off.", "The remaining notes are on the crystal's structure and ground state.", "Without a U, the gap in r²SCAN of a compound with moments on an open d shell can be several times too narrow.", "The ground state leaves out spin–orbit coupling, which is strong on Rh, and can change or remove the moments, and with them the order and any gap."]}, "run_times": {"this_property": ["HSE06 single point (9 atoms, 81 k-points, spin-polarised): 14 s on 16 vCPUs (AMD EPYC).", "HSE06 DFPT permittivity and Born charges with their ground state (9 atoms, 81 k-points, further k-points of its own for the field's response, spin-polarised): 2.2 min on 32 vCPUs (Intel Xeon).", "Together these used 76 vCPU-minutes."]}}